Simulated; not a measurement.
{"formula": "Y2RhZn2", "space_group": "C2/c", "property": "optical response and colour of a metal", "method": {"name": "r²SCAN", "program": "dft", "known_error": "In our tests on 21 metals, its reflectance near 633 nm missed the measured one by 4 percentage points in the median, but by 19 to 28 in copper, TiN and AuAl₂, and in an earlier test by 38 in VN."}, "notes": ["The spectrum is that of independent particles, without local fields or spin–orbit coupling. The free electrons' damping isn't calculated, but taken as 0.1 eV. The transitions between bands are smeared by 0.1 eV, and their lifetimes, which would smooth peaks and dips, are left out.", "A reflectance is a flat surface's at normal incidence, and the colour is that of its mirror reflection in daylight. They and ε are means over polarisations. The film is free-standing and has that mean ε, and the sunlight is AM1.5G. The sphere is far smaller than the wavelength, and a value for a range is a mean over photon energy.", "The lowest plasmon is taken as the first energy at which ε₁ rises through zero with an ε₂ under 2, or under 5 if that zero is sharp. The strongest peak of energy loss can lie far higher. Over 8 eV ε₁ often grazes zero, so the plasmon can be many eV wide, and another zero could have counted. Its energy hasn't been tested against measurement."], "structure": {"cell": {"a": 10.33, "b": 6.004, "c": 7.01, "beta": 109.42}, "sites": [["Y", "8f", 0.1598, 0.0902, 0.144], ["Rh", "4e", 0, 0.7419, 0.25], ["Zn", "8f", 0.096, 0.388, 0.4618]], "relaxed_in": "r²SCAN", "starting_structure": "a calculated one from the Alexandria database"}, "values": {"unscreened_plasma_energy_of_free_electrons_eV": 2.91, "least_unscreened_plasma_energy_over_polarisations_eV": 2.23, "polarisation_of_plasmon_and_onset": "in the direction in which the crystal conducts best", "lowest_plasmon_eV": 12.67, "interband_onset_eV": null, "reflectance_percent": {"450 nm": 52, "550 nm": 51, "633 nm": 54, "650 nm": 55}, "permittivity_at_633_nm": {"ε1": -3.4, "ε2": 15}, "interband_ε2": {"0.5 eV": 84, "0.75 eV": 50, "1 eV": 38, "1.25 eV": 29, "1.5 eV": 23, "2 eV": 15, "3 eV": 12, "5 eV": 5.2}, "plasmonic_quality_−ε1/ε2_at_633_nm": 0.22, "colour_CIELAB": {"L*": 77, "a*": 2, "b*": -1, "C*": 2}, "sunlight_absorbed_by_an_opaque_piece_percent": 40, "daylight_through_a_10_nm_film_percent": 29, "width_of_hyperbolic_range_eV": 0.0, "absorption_of_a_small_sphere_in_water_um2_per_um3": {"400 to 700 nm": 18, "700 to 1350 nm": 5.6}, "mean_interband_ε2_from_800_to_2500_nm": 41}, "ground_state": {"method": "r²SCAN", "program": "dft", "energy_above_hull_meV_per_atom": 80, "magnetic_order": "none"}, "notes_on_the_results": {"notes": ["The free electrons' plasma energy is 2.91 eV (3.3 along b, 3.0 at 3° from c and 2.2 nearly perpendicular to the bc plane). The plasmon is given for light polarised in the direction in which the crystal conducts best. With the transitions between bands, the lowest plasmon lies at 12.67 eV, where that polarisation's ε₁ rises through zero and ε₂, with the free electrons' part, is 0.73.", "For light polarised in the direction in which the crystal conducts best, the ε₂ of the transitions between bands is already over 1 at 0.3 eV, the lowest energy that is looked at, so no onset is given. A clear window, in which it stays under 1 just above the plasmon, is looked for only where the plasmon lies under 5 eV.", "At 633 nm, depending on the polarisation, the reflectance runs from 49 to 58%, a contrast of 9 points.", "The absorption of a small sphere of it in water has no strong, clear peak between 0.5 and 5 eV, but rises to 89 μm² per μm³ by 5 eV. The sphere's plasmon needs ε₁ near −3.5 and a small ε₂.", "From 2.02 eV to 2.99 eV, ε₁ is negative for one polarisation and positive for another, and that is the widest of several such stretches. But to count as hyperbolic it has to be larger in size than ε₂ in both, and no such range is 0.05 eV wide. Within that stretch it comes nearest at 2.44 eV, where ε is −3.2 + 15i along b and 1.8 + 13i at 10° from a."]}, "run_times": {"this_property": ["r²SCAN single point with independent-particle optics (10 atoms, 300 k-points, 153 bands, k·p interpolation between the k-points): 56 s on 16 vCPUs (AMD EPYC)."]}}